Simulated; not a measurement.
{"material": "P4₂/nmc HfO₂(001) on Fm-3m Ni(100)", "what": "A dielectric film's permittivity, and the inverse capacitance of its ideal interface, calculated in r²SCAN+rVV10", "check_against_measurements": "The interface capacitance from this method failed its check against measurements, so it is only an ideal, abrupt interface's and shouldn't be taken for a real device's. On six measured capacitors it did worse than guessing, being about 60 m²/F too low for two of amorphous Al₂O₃, for which sapphire stood in, and from 7 too low to 9 too high for the others. The permittivities were far better than guessing, but also missed the bars that were set beforehand: the static one through a few crystals with soft modes, and the electronic one narrowly.", "cell": {"method": "Both lattices are from r²SCAN+rVV10 in VASP, and the electrode is strained to fit the film. This is the pair's smallest fit, whose faces needn't be those that would grow. The learned potential PET-MAD, with D3's dispersion, relaxed 32 placings and chose the endings and how the two lie. The potential has no spin, so it held the electrode rigid, with stand-ins for any Fe or Co. r²SCAN+rVV10 in our DFT code then relaxed the stack to 0.01 eV/Å, within any symmetry that it nearly had, and with the electrode's last 3 Å held where that potential left it. In DFT the electrode started as a ferromagnet. It wasn't searched for unstable modes, and nothing tests whether the two would react.", "film": {"bulk_lattice_lengths_A": [3.564, 3.564, 5.152], "atoms": 27, "thickness_between_outer_atoms_A": 22.7, "plane_at_the_interface_before_relaxing": "1 O"}, "electrode": {"bulk_lattice_lengths_A": [3.469, 3.469, 3.469], "atoms": 12, "thickness_between_outer_atoms_A": 8.4, "plane_at_the_interface_before_relaxing": "2 Ni", "strain_in_the_plane": "+2.8% and +2.8%"}, "shortest_distance_across": "2.00 Å, from the electrode's Ni to the film's O"}, "definitions": "The permittivity is along the film's normal. For a film of thickness t, 1/C per area is t/(ε ε₀) plus this one interface's inverse capacitance, and a capacitor's other interface adds its own. t counts from where the film would begin if all its atoms had the density of its middle, and each Å by which that plane is moved into the film adds 11.29/ε m²/F. A negative value only means that the film acts thinner than t. The added oxide thickness is the same quantity in Å of SiO₂. The electrode's imperfect screening is included. A small part of that, the Fermi level's rise within its bands, was worked out from its levels outside the program. Here t counts from 1.19 Å above the electrode's highest atom. Our DFT code's own output counts t from the input's dielectric_boundary, midway between the two sides, and lacks that small part, so it prints another value.", "with_relaxed_ions": {"method": "r²SCAN+rVV10, on 7×7 k-points with 0.15 eV of Gaussian smearing. A charged sheet over the film draws in 3×10¹² electrons per cm², and the values come from a straight line through the potential's change in the film. The ions relax in its field, at 0 K, with the film free along its normal and in shear but clamped in its plane. In a first attempt the gate moved an atom by 0.13 Å, so the stack was relaxed more tightly beforehand. That moved atoms up to 0.07 Å from the structure below, and for these values t counts from 1.19 Å above the highest atom under the film.", "program": "Our DFT code (PAW, 500 eV)", "known_error": "The permittivity was a median of 4% from measurements at room temperature, on 39 crystals, but four of the five measured above 30 came out 18 to 110% too high. The inverse capacitance failed its check, and in trials on about 40 stacks a thicker film, a tighter relaxation or an electrode's finer k-mesh moved it by up to 0.8 m²/F, but for one that then fell into another structure.", "warnings": ["Some of these results are doubtful; see the notes after them."], "moment_of_the_cell_bohr_magnetons": 8.9, "errors_from_the_lines_bend_and_any_leak_alone": {"permittivity": 0.4, "inverse_capacitance_m2_per_F": 0.2}, "static_permittivity": 16.2, "inverse_interface_capacitance_m2_per_F": 1.1, "added_oxide_thickness_A": 0.4, "notes_on_the_results": {"warnings": ["The gate stack's results may be inaccurate because the permittivity varies by 2.2% near the middle of the film. Use a thicker film of one material."]}}, "with_frozen_ions": {"method": "r²SCAN+rVV10, on 7×7 k-points with 0.15 eV of Gaussian smearing. A charged sheet over the film draws in 3×10¹² electrons per cm², and the values come from a straight line through the potential's change in the film. The ions are frozen.", "program": "Our DFT code (PAW, 500 eV)", "known_error": "The permittivity was 5% too high on average, against 36 measured crystals. This inverse capacitance wasn't compared with measurements. A k-mesh twice as fine moved it by up to 0.3 m²/F on ten electrodes. VASP repeated it within 0.5 on five of the six stacks that had a value in both codes.", "moment_of_the_cell_bohr_magnetons": 8.9, "errors_from_the_lines_bend_and_any_leak_alone": {"permittivity": 0.02, "inverse_capacitance_m2_per_F": 0.1}, "electronic_permittivity": 4.44, "inverse_interface_capacitance_m2_per_F": -0.3, "added_oxide_thickness_A": -0.1}, "bulk_crystal": {"method": "The dielectric response of the film's bulk crystal in r²SCAN+rVV10, along the film's normal, at 0 K and in a fixed cell", "program": "our DFT code", "known_error": "Against measurements, the electronic value was 5% too high on average (41 crystals). The static one was a median of 5% off (43), but up to 60% too high where a mode is soft, and over three times too high in rutile.", "warnings": ["Some of these results are doubtful; see the notes after them."], "pressure_at_this_lattice_GPa": 1.3, "static_permittivity": 16.9, "electronic_permittivity": 4.48, "notes_on_the_results": {"warnings": ["The static dielectric tensor may be off by 0.2% because a polar mode is soft. Rerun with .accuracy('high') and without any SCF tolerance, then compare the two tensors."]}}, "structure": {"about": "As relaxed above. The first 27 atoms are the film's.", "cell_in_the_plane_A": [[3.564, 0.0], [0.0, 3.564]], "symbols": "O Hf O O Hf O O Hf O O Hf O O Hf O O Hf O O Hf O O Hf O O Hf O Ni Ni Ni Ni Ni Ni Ni Ni Ni Ni Ni Ni", "positions_A": "1.73 0.06 38.65; 1.73 1.84 37.71; 3.51 1.84 36.78; 1.73 0.04 36.05; 3.51 0.00 35.08; 3.51 1.79 34.08; 1.73 0.00 33.47; 1.72 1.78 32.47; -0.07 1.78 31.46; 1.72 0.00 30.89; -0.07 0.00 29.87; -0.07 1.78 28.85; 1.71 0.00 28.30; 1.71 1.78 27.28; -0.07 1.79 26.26; 1.71 0.00 25.71; -0.07 0.01 24.69; -0.07 1.79 23.67; 1.71 0.01 23.11; 1.70 1.79 22.09; -0.08 1.80 21.08; 1.70 0.02 20.50; -0.08 3.58 19.49; 3.47 1.80 18.50; 1.69 3.58 17.86; 1.69 1.80 16.91; 3.47 1.81 15.93; 0.80 2.71 6.00; 0.80 0.93 7.68; 0.79 2.70 9.37; 0.79 0.92 11.05; 0.81 2.72 12.73; 0.82 0.90 14.41; 2.58 0.93 6.00; 2.58 2.71 7.68; 2.58 0.93 9.37; 2.58 2.71 11.05; 2.57 0.91 12.73; 2.55 2.73 14.41"}, "run_times": ["structure search with the learned potential PET-MAD and D3 (39 atoms): 68 s on 16 vCPUs (Intel Xeon).", "r²SCAN+rVV10 relaxation of the stack in our DFT code (39 atoms): 869 s on 16 vCPUs (Intel Xeon).", "r²SCAN+rVV10 gating of the stack with frozen ions in our DFT code (39 atoms): 833 s on 16 vCPUs (AMD EPYC).", "r²SCAN+rVV10 gating of the stack with relaxed ions in our DFT code, 2 runs (39 atoms): 2,670 to 2,723 s each on 32 vCPUs (AMD EPYC).", "r²SCAN+rVV10 dielectric response of the bulk crystal in our DFT code (6 atoms): 34 s on 16 vCPUs (AMD EPYC)."]}